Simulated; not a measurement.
{"formula": "TiVSn", "space_group": "I4/mmm", "property": "relaxed structure and formation energy", "method": {"name": "r²SCAN", "program": "dft", "known_error": "On magnetic metals in our tests, it missed measured formation enthalpies by 0.08 eV per atom and volumes by 2% on average. Its competing phases and elements may have used any of our builds. Put on one zero, their energies agreed within 0.13 meV per atom in nine of ten, but about one magnetic run in fifty ended in another state."}, "notes": ["A learned potential took the relaxation's first steps, and DFT finished it. No distortion of lower symmetry was looked for, except any that an order of spins or orbitals brings, so the crystal may be unstable against one.", "The values with spin–orbit coupling rest on a further run, with no atom moved and the spins started along c. All the others leave it out.", "The hull is built from a list of measured and predicted phases of these elements, in the same method. Most of those were relaxed by a learned potential and then loosely by DFT, which in a few left the potential's cell as it was.", "In our tests the cohesive energies of 22 transition metals missed by 0.4 eV per atom on average, and a compound carries its elements' errors in proportion.", "The states at the Fermi level are averaged over about 0.1 eV.", "The formation energy is relative to ω-Ti (lower in r²SCAN than its usual form), bcc V and grey Sn.", "Our list of phases has no other structure of this formula, so none was compared.", "r²SCAN puts grey tin, the reference for Sn, about 0.1 eV per atom too far below white tin, the metal (against the real difference in Mehl et al., arXiv:2010.07168). So a metal's formation energy can be about 0.1 eV too high for each Sn atom, as our fit to measured intermetallics also finds, with a wide scatter. That changes its energy above the hull only where elemental Sn is a competing phase.", "r²SCAN's large moments on V made several metals' volumes over 5% too large in our tests."], "caution": "Some of these results are doubtful; see the notes after them.", "values": {"formation_energy_eV_per_atom": -0.226, "energy_above_hull_meV_per_atom": 110, "cohesive_energy_eV_per_atom": 4.43, "band_gap_eV": 0.0, "states_at_fermi_level_per_eV_per_atom": 0.5, "unenhanced_sommerfeld_coefficient_mJ_per_K2_per_mol_of_atoms": 1.18, "density_g_per_cm3": 6.64, "volume_Å3_per_atom": 18.12, "magnetic_order": "antiferromagnetic", "kind_of_order_is_decided_in_this_method": true, "net_moment_μB_per_formula_unit": 0.0, "formation_energy_with_spin_orbit_eV_per_atom": -0.227, "band_gap_with_spin_orbit_eV": 0.0, "states_at_fermi_level_with_spin_orbit_per_eV_per_atom": 0.5, "dimensions_of_bonding": 3, "is_polar": false, "nearest_neighbours_Å": {"V–V": 2.73, "Ti–Sn": 2.77}, "neighbours": {"Ti": "5 Sn (4 at 2.77 and 1 at 2.80 Å) and 4 V at 3.14 Å", "V": "4 V at 2.73 Å, 4 Sn at 2.80 Å and 4 Ti at 3.14 Å [cuboctahedron]", "Sn": "5 Ti (4 at 2.77 and 1 at 2.80 Å) and 4 V at 2.80 Å"}, "shortest_distances_of_other_pairs_Å": {"Ti–Ti": 3.6, "Sn–Sn": 3.86}, "lowest_mixture_of_other_formulas": [{"formula": "TiV2Sn", "space_group": "Fm-3m", "share_of_atoms": 0.667, "formation_energy_eV_per_atom": -0.32, "structure_is_from": "our own calculations"}, {"formula": "Ti6Sn5", "space_group": "P6_3/mmc", "share_of_atoms": 0.229, "formation_energy_eV_per_atom": -0.397, "structure_is_from": "the Materials Project"}, {"formula": "Ti2Sn3", "space_group": "Cmce", "share_of_atoms": 0.104, "formation_energy_eV_per_atom": -0.303, "structure_is_from": "the Materials Project"}], "energy_above_that_mixture_meV_per_atom": 110}, "structure": {"cell": {"a": 3.86, "c": 14.596}, "sites": [["Ti", "4e", 0, 0, 0.1694], ["V", "4c", 0, 0.5, 0], ["Sn", "4e", 0, 0, 0.361]], "relaxed_in": "r²SCAN", "before_relaxation": {"source": "a calculated one from the Alexandria database", "space_group": "I4/mmm", "cell": {"a": 3.862, "c": 14.426}, "sites": [["Ti", "4e", 0, 0, 0.1639], ["V", "4c", 0, 0.5, 0], ["Sn", "4e", 0, 0, 0.36]]}}, "notes_on_the_results": {"notes": ["Only some starts reach its moments, and DFT often gives such a metal moments that the real one lacks, so this one's may not be real."]}, "run_times": {"relaxation_and_ground_state": ["The learned potential PET-OMat, first guess at the structure, which DFT may not use (6 atoms): 9 s on 4 vCPUs (Intel Xeon).", "r²SCAN single point, 19 runs: from 3 s (6 atoms, 400 k-points, light settings) to 31 s (6 atoms, 800 k-points, spin-polarised) on 4 vCPUs, summing to 3.4 min.", "r²SCAN single point, 7 runs (spin-polarised): from 5 s (12 atoms, 200 k-points, light settings) to 80 s (12 atoms, 288 k-points, light settings) on 16 vCPUs, summing to 3.2 min.", "r²SCAN relaxation (6 atoms, 400 k-points, 6 steps): 17 s on 4 vCPUs (Intel Xeon).", "r²SCAN relaxation, 3 runs (spin-polarised, 6 steps): from 5 s to 11 s (both of those: 6 atoms, 400 k-points) on 16 vCPUs (AMD EPYC), summing to 25 s.", "r²SCAN single point with band energies (12 atoms, 392 k-points, bands at 123 k-points, spin-polarised): 30 s on 16 vCPUs (Intel Xeon).", "r²SCAN single point with density of states (12 atoms, 98 k-points, 784-point k-mesh for the density of states, spin-polarised): 8 s on 16 vCPUs (AMD EPYC).", "r²SCAN+SOC single point with density of states (12 atoms, 98 k-points, 784-point k-mesh for the density of states): 22 s on 16 vCPUs (AMD EPYC).", "Together these used 89 vCPU-minutes."]}}